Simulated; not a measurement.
{"formula": "CuInTeS", "space_group": "I2_12_12_1", "property": "surface energy and band edges", "of": {"face": "(0 1 1)", "terminations": ["Cu, with S at 0.79 Å beneath it as cut", "Te, with In at 0.84 Å beneath it as cut"]}, "method": {"name": "r²SCAN+rVV10 on a slab, with HSE06 for the band edges that are marked so", "program": "dft", "known_error": "In our tests on ten faces, ionisation energies were on average 0.4 eV off in HSE06 and 0.8 in r²SCAN, and up to 1.1 and 1.7 too low (MgO), and seven faces' affinities 0.3 and 0.4 eV off on average, and up to 0.9 and 1.2; the surface energy is untested."}, "notes": ["Those differ slightly, which adds to the error of any difference between the runs, and can by itself fail a check.", "The cut breaks 5.2 Cu–Te (2.59 Å), 2.6 Cu–S (2.30 Å) and 2.6 In–S (2.55 Å) bonds per nm², for the two new faces together.", "The slab's two sides differ, so its energy and stress are their means, and any pair of numbers is in the order of the terminations.", "The slab is bare and stoichiometric. A learned potential (PET-OMat) chose its cut and starting positions, from which r²SCAN+rVV10 relaxed it, with its middle held. A reconstruction may have been missed.", "The remaining notes are on the crystal's structure and ground state.", "The ground state's two gaps alone don't show whether spin–orbit coupling has inverted the bands.", "r²SCAN+rVV10 puts Cu's and Ag's filled d levels too high, so such a compound's gap is typically 0.6 to 1.1 eV too narrow, and can close."], "caution": "Some of these results are doubtful; see the notes after them.", "structure": {"cell": {"a": 5.834, "b": 5.889, "c": 11.711}, "sites": [["Cu", "4c", 0, 0.25, 0.1512], ["In", "4c", 0, 0.25, 0.6344], ["Te", "4b", 0.25, 0.4557, 0], ["S", "4a", 0.2295, 0, 0.25]], "relaxed_in": "r²SCAN+rVV10", "starting_structure": "a calculated one, made by putting other elements into a structure from the Materials Project or the Crystallography Open Database and relaxing it with the learned potential PET-OMat", "slab": {"atoms": 32, "thickness_A": 21.0, "surface_cell": {"a": 5.83, "b": 7.17, "gamma": 66.0}}}, "values": {"mean_surface_energy_J_per_m2": 0.49, "ionisation_energy_eV": [5.02, 4.81], "electron_affinity_eV": [4.8, 4.6], "ionisation_energy_hse06_eV": [5.38, 5.16], "electron_affinity_hse06_eV": [4.57, 4.35], "mean_tensile_surface_stress_averaged_over_directions_N_per_m": -0.1, "outer_atoms_move_out_from_slab_middle_A": [{"Cu": -1.17}, {"Te": 0.2}]}, "ground_state": {"method": "r²SCAN+rVV10", "program": "dft", "energy_above_hull_meV_per_atom": 47, "magnetic_order": "none"}, "notes_on_the_results": {"notes": ["Relaxing moves Cu atoms by up to 1.3 Å, so the values are of a face that has rearranged, and may no longer end as it was cut.", "The values leave out spin–orbit coupling, which takes the crystal's gap from 0.21 to 0.12 eV, and can move both band edges. If it inverts the bands, the real face may have states that cross the gap.", "Another cut of this face gives 0.58 J/m²."]}, "run_times": {"this_property": ["The learned potential PET-OMat, first guess at the structure, which DFT may not use (8 atoms): 8 s on 4 vCPUs (AMD EPYC).", "The learned potential PET-OMat, screening and relaxations of candidate slabs, 3 runs (at most 128 atoms): from 62 s (1 face) to 5.8 min (14 faces) on 16 vCPUs (AMD EPYC), summing to 8.2 min.", "r²SCAN+rVV10 single point, 13 runs: from 12 s (24 atoms, 9 k-points, cell with vacuum) to 1.8 min (32 atoms, 100 k-points, cell with vacuum) on 16 vCPUs (AMD EPYC), summing to 8.5 min.", "r²SCAN+rVV10 single point (8 atoms, 150 k-points): 28 s on 4 vCPUs (AMD EPYC).", "r²SCAN+rVV10 single point, 7 runs: from 16 s (8 atoms, 140 k-points) to 3.8 min (48 atoms, 15 k-points, cell with vacuum) on 4 vCPUs, summing to 9.1 min.", "r²SCAN+rVV10 single point (48 atoms, 15 k-points, cell with vacuum): 1.7 min on 16 vCPUs (Intel Xeon).", "r²SCAN+rVV10 relaxation in a fixed cell, 2 runs (cell with vacuum, 6 steps): 34 s (24 atoms, 16 k-points) and 81 s (48 atoms, 8 k-points) on 16 vCPUs (AMD EPYC).", "r²SCAN+rVV10 relaxation in a fixed cell (48 atoms, 8 k-points, cell with vacuum, 7 steps): 6 s on one H100 GPU.", "r²SCAN+rVV10 relaxation in a fixed cell (24 atoms, 16 k-points, cell with vacuum, 5 steps): 3.0 min on 4 vCPUs (Intel Xeon Platinum 8488C).", "r²SCAN+rVV10 relaxation in a fixed cell, 4 runs (cell with vacuum): from 49 s (32 atoms, 16 k-points, 6 steps) to 95 s (64 atoms, 8 k-points, 7 steps) on 16 vCPUs (AMD EPYC), summing to 4.7 min.", "r²SCAN+rVV10 single point with band energies, 4 runs (cell with vacuum): from 63 s (32 atoms, 20 k-points, bands at 29 k-points) to 2.8 min (64 atoms, 15 k-points, bands at 18 k-points) on 16 vCPUs (AMD EPYC), summing to 7.8 min.", "r²SCAN+rVV10 single point with band energies, 2 runs (8 atoms, bands at 1 k-point): 9 s (75 k-points) and 13 s (5×5×5 k-mesh) on 4 vCPUs (AMD EPYC).", "HSE06 single point (8 atoms, 75 k-points): 14 s on 16 vCPUs (AMD EPYC).", "HSE06 single point (8 atoms, 75 k-points): 46 s on 16 vCPUs (AMD EPYC).", "HSE06 single point with band energies (8 atoms, 75 k-points, bands at 4 k-points): 24 s on 16 vCPUs (AMD EPYC).", "HSE06 single point, 4 runs (cell with vacuum): from 66 s (24 atoms, 9 k-points) to 4.2 min (48 atoms, 6 k-points) on 16 vCPUs (AMD EPYC), summing to 9.8 min.", "Together these used 13 vCPU-hours and 6 s of an H100.", "These runs were for 5 cuts of its faces together."]}}